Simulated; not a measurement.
{"material": "amorphous As₂₃Te₆₈S₉", "family": "selector and phase-change alloys", "design": {"base": "Te", "second": "S", "second_percent": 9, "third": "As", "third_percent": 23, "fourth": null, "fourth_percent": 0}, "nominal_atomic_percent": {"As": 23.0, "S": 9.0, "Te": 68.0}, "method": "One cell of this glass, which learned potentials quenched from the melt and DFT then relaxed. One cell's values scatter about the glass's. The melts were cooled under a load, which was chosen to bring six trial glasses near their measured densities. So fast a quench leaves more disorder than a real glass has, and the composition may really crystallise or unmix. VASP then calculated the cells in r²SCAN+rVV10 at one k-point, without spin. A cell counts as relaxed if no force is over 0.15 eV/Å. A learned potential proposes how the ions follow a strain or a field, and directions in which it slides are pinned. That can leave one cell's modulus a fifth too high. The moduli are Voigt's averages, an upper bound. Neighbours are counted within 0.4 Å of the sum of their covalent radii but not across four-membered rings, and their means are over the atoms. The mean bond length averages each kind of bond's median. The formation energy is from the elements' crystals and molecules, whose runs had their own cutoff and k-meshes, with no correction. The electrons' responses are plain r²SCAN's. The spectrum is of independent electrons on a finer mesh, with the empty bands raised by HSE06's shift. Tauc's line is fitted where α is 100,000 to 400,000 per cm. The index is at 1550 nm, from that spectrum alone. The index leaves out the defects' absorption, below the Tauc gap or under 0.25 eV in r²SCAN. A nearly gapless cell's index can be a fifth from the others'.", "check_against_measurements": {"summary": "Against measurements on chalcogenide films and glasses, this method's mean error, and its root-mean-square error in a change, were: density 3% low and 4% (32 cases, and 1 with no value); Young's modulus 14% low and 20% (32 cases); index 7% high and 11% (18 cases); dielectric constant κ 4% high and 24% (8 cases, and 2 with no value); Tauc gap 22% low and 29% (27 cases). Over amorphous materials of all sorts, they were 1% high and 2% for 50 bond lengths, and 1% high and 13% for 53 coordination numbers. Between like materials the Tauc gap did no better than predicting no change. There were too few cases to judge dielectric constant κ. No formation energy or thermal conductivity was compared.", "properties": {"density": {"bar": "met", "least_change_taken_as_resolved": "10%"}, "Young's modulus": {"bar": "missed, with an error in a change of 20%, against a bar of 13% and 44% for predicting no change", "least_change_taken_as_resolved": "22%"}, "refractive index": {"bar": "missed, with an error in a change of 11%, against a bar of 3.5% and 22% for predicting no change", "least_change_taken_as_resolved": "13%"}, "mean bond length": {"bar": "missed, with an error in a change of 2.7% among films, against a bar of 2% and 22% for predicting no change", "least_change_taken_as_resolved": "4%"}, "mean coordination number": {"bar": "missed, with an error in a change of 13% (15% among films), against a bar of 10% and 69% for predicting no change", "least_change_taken_as_resolved": "17%"}}, "failed": {"Tauc gap, between like materials": "an error in a change of 29%, against a bar of 9% and 24% for predicting no change"}}, "atoms_in_the_cell": {"As": 22, "S": 9, "Te": 66}, "density_g_per_cm3": 5.364, "youngs_modulus_gpa": 19.121, "mean_coordination": 2.392, "mean_bond_length_angstrom": 2.698, "formation_energy_ev_per_atom": 0.107, "refractive_index": 4.59, "bulk_modulus_gpa": 16.896, "shear_modulus_gpa": 7.29, "hse06_gap_between_levels_at_gamma_ev": 0.334, "failures": ["It gave no response to a field. Its gap in r²SCAN is under 0.25 eV, which is too narrow for a finite field."], "structure_from_the_learned_potential": {"cubic_cell_side_angstrom": 14.681, "positions_angstrom": {"As": [[9.717, 6.009, 5.493], [3.792, 9.879, 2.417], [6.07, 1.383, 7.199], [2.132, 9.794, 6.82], [9.53, 3.653, 12.401], [11.113, 6.538, 13.769], [5.61, 3.715, 6.403], [1.735, 12.449, 3.278], [1.669, 10.833, 1.432], [6.157, 0.005, 1.675], [11.544, 4.614, 2.626], [11.075, 11.464, 7.536], [9.137, 6.082, 8.904], [2.823, 1.083, 11.614], [8.902, 12.666, 7.277], [1.294, 4.907, 2.145], [13.807, 9.698, 13.72], [3.24, 5.861, 5.15], [11.523, 12.522, 14.464], [5.652, 10.63, 14.029], [14.273, 8.244, 8.769], [10.566, 13.625, 10.578]], "S": [[10.665, 5.511, 11.825], [1.229, 7.75, 7.298], [5.493, 11.142, 1.491], [12.048, 12.489, 9.274], [3.405, 3.69, 5.869], [8.659, 13.527, 9.331], [10.22, 4.055, 4.336], [9.132, 4.622, 7.181], [3.565, 11.278, 4.176]], "Te": [[13.026, 2.218, 11.184], [14.459, 4.707, 11.405], [0.7, 13.878, 14.163], [12.009, 11.74, 3.872], [6.369, 6.825, 5.027], [1.25, 11.432, 8.7], [0.924, 4.158, 8.868], [9.49, 12.912, 2.394], [11.624, 2.316, 13.527], [7.086, 5.334, 10.479], [9.989, 9.718, 9.192], [12.196, 6.946, 6.032], [6.107, 12.664, 10.972], [11.672, 1.11, 7.131], [11.611, 9.958, 0.477], [7.649, 13.97, 12.922], [3.785, 5.574, 2.581], [0.366, 7.457, 14.677], [2.339, 10.413, 11.921], [8.984, 7.556, 2.252], [2.98, 4.685, 13.732], [3.361, 3.147, 10.067], [0.956, 2.288, 2.593], [14.066, 2.876, 4.826], [6.848, 3.247, 4.097], [8.291, 8.224, 7.547], [4.615, 6.869, 8.115], [5.118, 12.759, 7.413], [0.572, 5.749, 4.568], [7.27, 8.236, 11.066], [4.007, 0.461, 8.588], [3.005, 14.002, 1.561], [13.286, 12.771, 12.533], [0.284, 13.078, 6.576], [5.677, 3.964, 13.94], [4.569, 14.551, 5.196], [7.027, 2.369, 9.79], [0.9, 7.697, 11.062], [4.553, 9.61, 7.985], [0.363, 0.94, 7.898], [9.821, 2.533, 10.006], [14.186, 10.382, 5.082], [13.386, 5.181, 14.334], [0.452, 8.948, 2.859], [5.306, 1.202, 13.578], [6.366, 9.559, 4.799], [8.961, 9.952, 3.831], [10.416, 0.872, 2.342], [12.903, 5.953, 8.562], [13.607, 13.192, 1.935], [4.709, 1.899, 2.874], [4.008, 12.511, 12.873], [8.181, 1.552, 0.818], [9.71, 11.83, 12.431], [7.025, 13.508, 3.984], [6.127, 7.12, 0.501], [12.916, 0.208, 4.759], [3.925, 8.66, 13.782], [9.622, 4.862, 0.736], [3.591, 6.641, 10.674], [8.18, 8.24, 13.621], [9.254, 0.262, 5.98], [1.565, 2.123, 13.819], [11.757, 7.279, 2.801], [0.814, 14.455, 10.349], [12.584, 8.574, 11.739]]}}, "structure_relaxed_by_dft": {"cubic_cell_side_angstrom": 14.747, "positions_angstrom": {"As": [[9.901, 5.811, 5.494], [3.798, 9.982, 2.313], [6.197, 1.502, 7.623], [1.876, 9.716, 6.828], [9.719, 3.69, 12.48], [11.282, 6.636, 13.779], [5.716, 3.823, 6.696], [1.926, 12.683, 3.191], [1.696, 11.022, 1.359], [6.337, 0.198, 1.884], [11.698, 4.774, 2.564], [10.81, 11.353, 7.517], [9.29, 6.08, 8.893], [3.095, 1.097, 12.284], [8.856, 12.857, 7.201], [1.476, 5.006, 1.974], [13.934, 9.888, 13.657], [3.353, 5.977, 5.176], [11.686, 12.619, 14.674], [5.659, 10.661, 14.018], [14.243, 7.945, 8.806], [10.614, 13.544, 10.5]], "S": [[10.86, 5.563, 11.85], [1.144, 7.627, 7.294], [5.519, 11.239, 1.406], [11.983, 12.491, 9.059], [3.523, 3.826, 6.019], [8.692, 13.719, 9.278], [10.482, 3.949, 4.279], [9.354, 4.492, 7.26], [3.583, 11.382, 4.101]], "Te": [[12.992, 2.037, 11.13], [14.482, 4.557, 11.281], [0.775, 14.023, 14.284], [11.814, 11.885, 3.781], [6.307, 6.596, 4.784], [0.901, 11.214, 8.752], [1.285, 3.923, 9.071], [9.192, 13.016, 2.075], [11.775, 2.364, 13.582], [7.242, 5.336, 10.494], [9.361, 9.88, 9.211], [12.26, 6.941, 6.139], [6.067, 12.865, 10.863], [11.844, 1.242, 7.156], [11.764, 10.021, 0.411], [7.804, 13.402, 12.955], [3.935, 5.658, 2.653], [0.438, 7.65, 0.018], [2.317, 10.316, 11.804], [8.967, 7.776, 2.289], [2.895, 4.89, 13.86], [3.59, 3.063, 10.503], [1.01, 2.409, 2.552], [14.533, 3.089, 5.006], [6.857, 3.286, 4.354], [8.32, 8.059, 7.383], [4.633, 6.877, 8.373], [4.687, 12.741, 7.448], [0.54, 5.849, 4.347], [7.085, 8.212, 11.144], [3.874, 0.595, 8.55], [3.248, 14.128, 1.429], [13.407, 12.803, 12.625], [0.326, 13.06, 6.524], [5.576, 4.298, 14.072], [4.402, 14.626, 5.299], [7.128, 2.29, 10.01], [0.842, 7.528, 11.165], [4.343, 9.571, 7.967], [0.411, 0.637, 8.176], [10.065, 2.433, 10.125], [13.959, 10.594, 5.013], [13.575, 5.359, 14.496], [0.375, 9.149, 2.774], [5.384, 1.455, 13.532], [6.087, 9.396, 5.153], [8.497, 10.082, 3.718], [10.43, 0.765, 1.982], [13.121, 5.537, 8.448], [13.456, 13.268, 1.915], [4.657, 1.938, 2.975], [3.964, 12.439, 12.748], [8.109, 2.136, 1.312], [9.809, 11.621, 12.243], [7.022, 13.766, 4.156], [6.242, 7.328, 0.448], [13.261, 0.348, 4.968], [3.906, 8.688, 13.859], [9.795, 4.94, 0.66], [3.67, 6.59, 10.918], [8.336, 8.311, 13.567], [9.483, 0.329, 5.92], [1.327, 2.137, 13.983], [11.739, 7.431, 2.899], [1.059, 14.224, 10.505], [12.694, 8.658, 11.731]]}}, "run_times": ["melt and quench on a learned NEP in LAMMPS, and an anneal on PET-MAD-S 1.6, 6 runs (97 to 103 atoms): 1,040 to 1,162 s each on 4 vCPUs (AMD EPYC).", "r²SCAN+rVV10 relaxation in VASP, 6 runs (97 to 103 atoms): 945 to 4,012 s each on 16 vCPUs (AMD EPYC, Intel Xeon).", "r²SCAN response to a field in VASP, with no result, 3 runs: 113 to 145 s each on 16 vCPUs (AMD EPYC, Intel Xeon).", "r²SCAN+rVV10 elastic constants in VASP, 5 runs (97 to 103 atoms): 918 to 2,038 s each on 16 vCPUs (AMD EPYC, Intel Xeon).", "HSE06 levels in VASP, 4 runs (97 to 103 atoms): 158 to 387 s each on 16 vCPUs (AMD EPYC, Intel Xeon).", "r²SCAN optical spectrum in VASP, 4 runs (97 to 103 atoms): 842 to 956 s each on 16 vCPUs (AMD EPYC, Intel Xeon).", "r²SCAN response to a field in VASP (103 atoms): 4,640 s on 16 vCPUs (AMD EPYC).", "r²SCAN+rVV10 force constants in VASP (103 atoms): 664 s on 16 vCPUs (AMD EPYC).", "r²SCAN+rVV10 elastic constants in VASP, with no result: 1,487 s on 16 vCPUs (AMD EPYC)."]}